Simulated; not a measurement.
{"formula": "Pu2SeCl2", "space_group": "R-3m", "property": "band gap", "method": {"name": "HSE06, without phonons or spin–orbit coupling", "program": "dft", "known_error": "In our tests HSE06 left no gap in two magnets that are measured to have one of about 1 eV or more."}, "notes": ["The calculation keeps the crystal's symmetry, so it could miss a gap that needs orbitals or charges to order, or atoms to pair.", "The remaining notes are on the crystal's structure and ground state.", "A partly filled 5f shell has several states in r²SCAN, and a calculation can end in one that is up to 0.1 eV per atom above the lowest, with another gap and another ranking of the magnetic orders. In our tests, r²SCAN's volumes for metals with moments on plutonium ran from 6% too small to 10% too large.", "The ground state's moments on plutonium are the spins alone, without the orbital moments that spin–orbit coupling brings. The real moments on plutonium, and their order, may be quite different, and in many such metals they vanish.", "DFT can miss strong correlation in the 5f bands of plutonium, so the real states at the Fermi level may be quite different.", "Without a U, r²SCAN+rVV10 can turn an insulating oxide or halide with moments into a metal.", "r²SCAN+rVV10 can give a metal moments that are too large, or that the real one lacks, and can choose the wrong order."], "caution": "Some of these results are doubtful; see the notes after them.", "values": {"band_gap_eV": 0.0}, "structure": {"cell": {"a": 3.955, "c": 29.141}, "sites": [["Pu", "6c", 0, 0, 0.3945], ["Se", "3a", 0, 0, 0], ["Cl", "6c", 0, 0, 0.2149]], "relaxed_in": "r²SCAN+rVV10", "starting_structure": "a calculated one from the Alexandria database"}, "ground_state": {"method": "r²SCAN+rVV10", "program": "dft", "energy_above_hull_meV_per_atom": 67, "band_gap_eV": 0.0, "band_gap_with_spin_orbit_eV": 0.0, "magnetic_order": "antiferromagnetic"}, "notes_on_the_results": {"notes": ["HSE06's state is the lower of two that were found with the d or f orbitals filled differently, by 15 meV per atom.", "The remaining notes are on the crystal's structure and ground state.", "Against the structure on which the magnetic orders were first compared, the lowest one's relaxation strains the crystal by up to 2.8%.", "Spin–orbit coupling takes the ground state's density of states at the Fermi level from 0.65 to 0.34 per eV per atom. So large a change may come from a sharp peak, and is then unreliable."]}, "run_times": {"this_property": ["HSE06 single point with band energies, 2 runs (5 atoms, 121 k-points, bands at 5 k-points, spin-polarised): 15 to 26 min each on 16 vCPUs (Intel Xeon).", "PBEsol+U single point, 3 runs (5 atoms, 25 k-points, spin-polarised): 16 s each on 4 vCPUs (Intel Xeon), summing to 48 s.", "PBEsol+U search for the lowest filling of the orbitals (5 atoms, 25 k-points, spin-polarised, light settings): 55 s on 4 vCPUs (Intel Xeon).", "HSE06 single point with band energies, with its SCF unconverged, 4 runs (5 atoms, 121 k-points, bands at 5 k-points, spin-polarised): 2.9 to 4.4 min each on 16 vCPUs (Intel Xeon), summing to 14 min.", "Together these used 15 vCPU-hours."]}}